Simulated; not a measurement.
{"formula": "NaBiO3", "space_group": "R-3", "property": "an insulator's optical gap, which is its quasiparticle gap less the exciton's binding", "method": {"name": "G₀W₀ with the Bethe–Salpeter equation, starting from the crystal as relaxed in r²SCAN", "program": "dft", "as_run": ["Optical gap by G₀W₀ and the Bethe–Salpeter equation, in the DFT code, from r²SCAN's states on its structure from r²SCAN. Spin–orbit coupling, phonons and the ions' screening are left out."], "by_quantity": ["optical gap: G₀W₀ and the Bethe–Salpeter equation, for the lowest exciton, which may be dark or indirect; estimated for the indirect exciton, with the direct one at 2.74 eV"], "in_general": "The lowest singlet exciton's binding energy is taken off G₀W₀'s gap from r²SCAN, which copper can make 1 eV too low. Spin–orbit coupling, phonons and the ions' screening are left out. The result missed 45 measured optical gaps above 3 eV by 0.4 eV on average, against HSE06's 0.8. It was 0.3 eV too high in d⁰ and f⁰ oxides under 5 eV, probably partly because our basis is incomplete, and averaged 0.3 too low above 5 eV. The DFT code calculates the quasiparticle levels and solves the equation. Our own scripts extrapolate both in k-points and basis, subtract the binding from the gap, and use the Wannier–Mott formula for an exciton that is too wide.", "caveats": ["No parameter was fitted to measurement, but r²SCAN is G₀W₀'s usual start here because it came nearest to measured gaps in tests, which may have included this crystal."]}, "notes": ["Optical gap by G₀W₀ and the Bethe–Salpeter equation, in the DFT code, from r²SCAN's states on its structure from r²SCAN. Spin–orbit coupling, phonons and the ions' screening are left out."], "structure": {"cell": {"a": 5.586, "c": 15.893}, "sites": [["Na", "6c", 0, 0, 0.1388], ["Bi", "6c", 0, 0, 0.3433], ["O", "18f", 0.0169, 0.3869, 0.9254]], "relaxed_in": "r²SCAN", "starting_structure": "a measured one from the Crystallography Open Database"}, "values": {"optical_gap_by_G₀W₀_and_the_Bethe–Salpeter_equation_in_eV": "2.58 (estimated for the indirect exciton, with the direct one at 2.74 eV)", "energy_of_the_lowest_direct_exciton_by_G₀W₀_and_the_Bethe–Salpeter_equation_in_eV": 2.74, "excess_of_the_least_direct_gap_over_the_band_gap_by_G₀W₀_before_the_exciton_in_eV": 0.15, "binding_energy_of_the_exciton_that_the_optical_gap_counts_in_eV": 0.44, "band_gap_by_G₀W₀_before_the_exciton_in_eV": 3.02, "is_found_to_have_a_dark_or_weak_lowest_exciton_with_no_bright_line_within_0.4_eV_(counted_as_no_if_its_brightness_isn't_calculated)": false}, "notes_on_the_results": {"notes": ["Band gap by G₀W₀: 3.02 eV, indirect, from a point near k = (0.53, −0.36, 0.22) to Γ. The least direct gap is 3.18 eV, at Γ. Here k is in the reciprocal axes of the conventional cell.", "On r²SCAN's bands, all moved by one shift, the equation binds the lowest singlet exciton by 0.51 eV below the least direct gap, with an electronic permittivity of 3.68 in the random-phase approximation, after numerical corrections to the 0.53 and 0.51 eV that meshes of 125 and 216 k-points give. On G₀W₀'s own levels, by a run on a coarse mesh, that becomes 0.44 eV.", "The lowest singlet (2 states alike) is dark, with an oscillator strength under 0.0001 per nm³. It sets the optical gap all the same, since it can still absorb a little, by itself or with a phonon. The first bright line lies about 145 meV above it.", "Optical gap: 2.58 eV, with a numerical error of about 0.06 eV. That is an estimate of the indirect exciton's energy. Only the direct exciton is calculated, which lies at 2.74 eV, and the indirect one is taken to be bound as strongly. A compact exciton gains less from an indirect gap, so the real edge may lie somewhat higher. Light makes an indirect exciton only with a phonon, so absorption begins weakly.", "Spin–orbit coupling widens r²SCAN's gap by 0.03 eV, which isn't included."], "on_the_method": {"caveats": ["Optical gap: 2.58 eV, with a numerical error of about 0.06 eV. That is an estimate of the indirect exciton's energy."], "uncertainty_of_the_calculation": {"optical gap": "0.06 eV"}}}, "run_times": {"this_calculation": ["G₀W₀@r²SCAN quasiparticle energies with their ground state, 6 runs (10 atoms): from 6 s (4 k-points, 367 bands, 100 eV screening cutoff) to 22 s (4 k-points, 1,413 bands, 260 eV screening cutoff) on 4 vCPUs (Intel Xeon), summing to 80 s.", "r²SCAN single point with band energies, 4 runs (10 atoms): from 4 s (4×4×4 k-mesh, bands at 8 k-points) to 11 s (320 k-points, bands at 53 k-points) on 4 vCPUs (Intel Xeon), summing to 29 s.", "r²SCAN DFPT permittivity and Born charges with their ground state (10 atoms, 196 k-points, 256-point k-mesh for the field's response in a reduced basis, 1,152-point k-mesh for the sum of the electric susceptibility): 92 s on 16 vCPUs (AMD EPYC).", "BSE@r²SCAN singlet and triplet excitons with their ground state and RPA screening, 5 runs (10 atoms): from 13 s (4×4×4 k-mesh, 11 valence and 2 conduction bands, 115 empty bands in the screening, 50 eV screening cutoff) to 2.3 min (6×6×6 k-mesh, 11 valence and 2 conduction bands, 115 empty bands in the screening, 50 eV screening cutoff) on 16 vCPUs (AMD EPYC), summing to 4.6 min.", "BSE@G₀W₀@r²SCAN singlet exciton with its quasiparticle energies and ground state (10 atoms, 5×5×5 k-mesh, 11 valence and 2 conduction bands, 325 empty bands in the screening, 100 eV screening cutoff): 8.1 min on 16 vCPUs (AMD EPYC).", "r²SCAN+SOC single point with band energies (10 atoms, 4×4×4 k-mesh, with a search for the band edges over many further k-points): 14 s on 16 vCPUs (AMD EPYC).", "Together these used 4.0 vCPU-hours."]}}